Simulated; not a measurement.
{"formula": "GeTaS3", "space_group": "Pnma", "property": "electric field gradients and quadrupole couplings", "method": {"name": "r²SCAN+rVV10", "program": "dft", "known_error": "In our tests on 74 crystals, 83 quadrupole couplings of various elements lay typically 10% from the measured ones, and within 25% four times in five, though small ones can be far off."}, "notes": ["The gradients are for atoms at rest. Vzz is the tensor's principal value of largest size. A coupling is the size of eQVzz/h, for the isotope's tabulated quadrupole moment Q (Stone, IAEA, INDC(NDS)-0833, 2021). A site's number counts its element's sites in the structure's order.", "Spin–orbit coupling is left out, which can move the gradients at and beside Ta. In our tests it moved some heavy elements' by next to nothing, and Bi's in Bi₂Se₃ by over half."], "caution": "Some of these results are doubtful; see the notes after them.", "values": {"sites": {"Ge": {"Vzz_1e21_V_per_m2": -7.31, "asymmetry": 0.65, "isotope": "73Ge", "quadrupole_coupling_size_MHz": 34.7, "highest_NQR_line_MHz": 5.57}, "Ta": {"Vzz_1e21_V_per_m2": -10.6, "asymmetry": 0.82, "isotope": "181Ta", "quadrupole_coupling_size_MHz": 814, "highest_NQR_line_MHz": 162}, "S1": {"Vzz_1e21_V_per_m2": 5.29, "asymmetry": 0.06, "Vzz_axis": "towards a neighbouring Ge", "isotope": "33S", "quadrupole_coupling_size_MHz": 8.87, "highest_NQR_line_MHz": 4.44}, "S2": {"Vzz_1e21_V_per_m2": -6.86, "asymmetry": 0.42, "Vzz_axis": "towards a neighbouring Ta", "isotope": "33S", "quadrupole_coupling_size_MHz": 11.5, "highest_NQR_line_MHz": 5.92}, "S3": {"Vzz_1e21_V_per_m2": 0.76, "asymmetry": 0.56, "Vzz_axis": "along b", "isotope": "33S", "quadrupole_coupling_size_MHz": 1.28, "highest_NQR_line_MHz": 0.674}}}, "structure": {"cell": {"a": 14.736, "b": 3.401, "c": 9.172}, "sites": [["Ge", "4c", 0.1926, 0.25, 0.133], ["Ta", "4c", 0.4419, 0.25, 0.8853], ["S", "4c", 0.1809, 0.25, 0.3958], ["S", "4c", 0.4184, 0.25, 0.6113], ["S", "4c", 0.4392, 0.25, 0.1524]], "relaxed_in": "r²SCAN+rVV10", "starting_structure": "a calculated one from the Alexandria database"}, "ground_state": {"method": "r²SCAN+rVV10", "program": "dft", "energy_above_hull_meV_per_atom": 96, "magnetic_order": "none"}, "notes_on_the_results": {"notes": ["At S3, a coarser mesh of k-points changes the gradient by 14%.", "By Löwdin's projections, S1's p orbital along the axis of Vzz holds 1.40 electrons, and the two across it 1.55 each on average; S2's p orbital along the axis of Vzz holds 1.64 electrons, and the two across it 1.41 each on average; S3's p orbital along the axis of Vzz holds 1.47 electrons, and the two across it 1.50 each on average. These counts move charge from anions to cations, so they compare only between sites with like neighbours, and to about 0.03 electron. In our tests such counts followed large changes of a gradient, but not always those of about 10%.", "At Ge and Ta, a coarser mesh of k-points may change the gradient by up to a quarter, or by 0.04 × 10²¹ V/m² where it is small.", "Where the asymmetry is near 1, Vzz's sign and axis say little."]}, "run_times": {"this_property": ["r²SCAN+rVV10 single point with electric field gradients, 2 runs (20 atoms): 20 s (216 k-points) and 24 s (390 k-points) on 16 vCPUs (AMD EPYC).", "r²SCAN+rVV10 single point (20 atoms, 216 k-points): 30 s on 16 vCPUs (AMD EPYC).", "Together these used 20 vCPU-minutes."]}}